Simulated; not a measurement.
{"formula": "BaSr3Sn4O12", "space_group": "Pm", "property": "band gap under pressure", "method": {"name": "r²SCAN, from cells of slightly less and more volume with the shape and atoms relaxed, at 0 K", "program": "dft", "known_error": "In our tests of r²SCAN on nine mostly stiff crystals without moments, the gap's dE/d ln V was on average 1.0 eV from the measured one and its dE/dP 7 meV per GPa, though a soft crystal's error per GPa can be many times that."}, "notes": ["The slopes leave out spin–orbit coupling, which can change them.", "The remaining notes are on the crystal's structure and ground state.", "The gap of an oxide of Zn, Cd, In or tetravalent Sn in r²SCAN is often half the real one."], "values": {"gap_slope_with_pressure_meV_per_GPa": 69.9, "gap_slope_with_log_volume_eV": -11.2, "least_direct_gap_slope_with_log_volume_eV": null, "hydrostatic_bulk_modulus_GPa": 160}, "structure": {"cell": {"a": 5.768, "b": 8.126, "c": 5.757, "beta": 89.8}, "sites": [["Ba", "1a", 0.0054, 0, 0.0071], ["Sr", "1a", 0.4963, 0, 0.5182], ["Sr", "1b", -0.0022, 0.5, 0.9775], ["Sr", "1b", 0.5023, 0.5, 0.4823], ["Sn", "2c", 0.5017, 0.2524, 0.9992], ["Sn", "2c", 1.0019, 0.252, 0.4964], ["O", "1a", 0.544, 0, 0.9779], ["O", "1a", 0.9403, 0, 0.5023], ["O", "1b", 0.0625, 0.5, 0.4958], ["O", "1b", 0.4382, 0.5, 0.0192], ["O", "2c", 0.2341, 0.232, 0.7658], ["O", "2c", 0.2809, 0.2168, 0.2769], ["O", "2c", 0.7312, 0.2866, 0.7273], ["O", "2c", 0.7754, 0.2822, 0.2247]], "relaxed_in": "r²SCAN", "starting_structure": "a calculated one from the Materials Project"}, "ground_state": {"method": "r²SCAN", "program": "dft", "energy_above_hull_meV_per_atom": 10, "band_gap_eV": 2.37, "band_gap_with_spin_orbit_eV": 2.38, "magnetic_order": "none"}, "notes_on_the_results": {"notes": ["With 2% less and more volume (steps of 0.02 in ln V), and the shape and atoms relaxed, the pressure changes by +3.36 and −3.06 GPa, which is a bulk modulus of 160 GPa. Each 1% of volume changes a by 0.30%, b by 0.36% and c by 0.35%, and the angles too.", "The r²SCAN gap changes by +229 meV when squeezed and by −220 meV when stretched, so dE/d ln V is −11.21 eV and dE/dP is 69.9 meV per GPa.", "The least direct gap is given no slope, since the cell folds the bands of a smaller one."]}, "run_times": {"this_property": ["r²SCAN relaxation in a fixed cell, 7 runs (20 atoms, 150 k-points): from 19 s (2 steps) to 48 s (4 steps) on 16 vCPUs, summing to 3.7 min.", "r²SCAN single point with band energies, 3 runs (20 atoms, 36 k-points, bands at 60 k-points): 11 to 15 s each on 16 vCPUs (AMD EPYC), summing to 39 s.", "Together these used 70 vCPU-minutes."]}}